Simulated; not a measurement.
{"formula": "SrPtSb", "space_group": "P-6m2", "property": "orbital make-up of the electronic states", "method": {"name": "r²SCAN+rVV10, with Löwdin's projections of the states", "program": "our DFT code", "known_error": "In our tests on 61 crystals, our DFT code and VASP agreed within 0.05 eV on a centre and 1 point on a share nine times in ten, but another choice of orbitals often changes a share by 10 to 60% of itself, and typically moves a centre by 0.1 eV, or by 0.3 for an early metal's d and 0.7 for a metal's p."}, "notes": ["Our DFT code projects the states on free atoms' orbitals, made orthogonal by Löwdin's method, and our own script averages over energy, so counts and shares are approximate.", "A shell's centre is the mean energy of the middle 80% of its filled states, over all its element's atoms, and its marks are the means around their 10% and 90% points. Its count includes its share of the bonds, so a formally empty shell has one too.", "Energies are from the Fermi level, and states are counted down to −12 eV, or −17 for Sb 5s and Sb 5p. A shell may have gaps between its marks, so its centre is a mean and needn't be a level. Weight in a distant band can pull a mark far out, and the centre too.", "Densities of states are of both spins, and are converged to about 5%, except beside narrow peaks and in dips. Those at the Fermi level are averaged over about 0.1 eV, so beside a steep edge they take in its tail.", "The rest of the states lies in shells that aren't named, such as most elements' outer s, or in no orbital, as between the atoms. Most metals' empty p shells aren't projected on, so their neighbours' counts and shares take in part of that weight.", "The empty d shell of Sr is projected on for the shares, and not for the counts.", "The d shell of Sr is wide enough to take in part of the neighbours' states, so its weight at the Fermi level can be too high.", "These states are calculated without spin–orbit coupling, which would split Pt 5d and Sb 5p.", "The remaining notes are on the crystal's structure and ground state.", "A crystal with this formula and space group has been made, but this one began from another, predicted structure, and needn't have the same arrangement of atoms."], "structure": {"cell": {"a": 4.504, "c": 13.648}, "sites": [["Sr", "1a", 0, 0, 0], ["Sr", "2g", 0, 0, 0.3334], ["Pt", "1d", "1/3", "2/3", 0.5], ["Pt", "2i", "2/3", "1/3", 0.1689], ["Sb", "1f", "2/3", "1/3", 0.5], ["Sb", "2h", "1/3", "2/3", 0.1638]], "relaxed_in": "r²SCAN+rVV10", "starting_structure": "a calculated one from the Alexandria database"}, "values": {"filled_shells": {"Pt 5d": {"electrons_per_atom": 9.3, "centre_eV": -2.91, "lower_mark_eV": -4.4, "upper_mark_eV": -1.4}, "Sb 5s": {"electrons_per_atom": 1.7, "centre_eV": -9.6, "lower_mark_eV": -10.3, "upper_mark_eV": -4.7}, "Sb 5p": {"electrons_per_atom": 4.0, "centre_eV": -2.8, "lower_mark_eV": -5.1, "upper_mark_eV": -0.4}}, "states_at_the_fermi_level_per_eV_per_atom": 0.58, "mean_states_per_eV_per_atom_in_ranges_from_the_fermi_level": {"−1.5 to 0 eV": 0.66, "−0.3 to 0 eV": 0.66, "0 to 0.3 eV": 0.45, "0 to 1.5 eV": 0.29}, "shares_at_the_fermi_level_percent": {"Sb 5p": 44, "Pt 5d": 29, "Sr 4d": 19, "Sb 5s": 1, "the rest": 6}, "states_at_the_fermi_level_per_eV_per_atom_of_its_element": {"Sr 4d": 0.33, "Pt 5d": 0.5, "Sb 5s": 0.025, "Sb 5p": 0.76}}, "ground_state": {"method": "r²SCAN+rVV10", "program": "our DFT code", "energy_above_hull_meV_per_atom": 12, "magnetic_order": "none"}, "notes_on_the_results": {"notes": ["Within 1.5 eV of the Fermi level the density of states, per eV and atom and averaged over about 0.1 eV, is highest (0.81) at −0.55 eV. Within 1.5 eV of the Fermi level it is lowest (0.15) at +0.80 eV.", "The remaining notes are on the crystal's structure and ground state.", "The crystal lies 12 meV per atom above another structure of this formula, one from Alexandria in space group I4_1md."]}, "run_times": {"this_property": ["Our DFT code, r²SCAN+rVV10 single point with density of states, 2 runs (9 atoms, 243 k-points, 1,445-point k-mesh for the density of states): 27 to 31 s each on 16 vCPUs (Intel Xeon).", "Of these, the runs added for the analysis of the shells (methods run: r²SCAN+rVV10) used 7.2 vCPU-minutes.", "Of these, the runs added for the analysis of the Fermi level (methods run: r²SCAN+rVV10) used 8.3 vCPU-minutes.", "A calculation may also rest on runs that weren't added for it."]}}